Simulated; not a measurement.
{"material": "amorphous Y₀.₈Al₀.₂O₁.₅ on Si", "family": "amorphous insulators on silicon, germanium and other cubic channels", "design": {"channel": "Si", "host": "Y", "guest": "Al", "share": 0.2, "nitrogen": 0}, "what": "one periodic stack of amorphous Y₀.₈Al₀.₂O₁.₅ and Si(001), with two interfaces", "formula": "Al9Y37O85Si88", "method": "A stack is periodic, with two abrupt interfaces on Si(001), and has no native oxide, interlayer, hydrogen or fixed charge. The insulator has just enough extra anions to take the electrons of the faces' cut bonds. The insulator was melted and quenched between the faces by the learned potential PET-MAD, with every mass set to 25 u, under restraints that keep the channel whole, its back bonds free of anions, the anions apart and the film unpolarised. Then r²SCAN relaxed it for up to about eight steps at one k-point, with the channel's inner planes held, and lined up the two sides by the potentials at their atoms. The insulator's edges are medians over 6 cells of the glass alone, which PET-MAD quenched and r²SCAN relaxed. They are from PBE0 with 1/ε∞ of exact exchange, in one snapshot of PET-MAD's zero-point and 300 K vibrations. The channel's edges are HSE06's at r²SCAN's lattice, with the valence edge raised as spin–orbit coupling raises r²SCAN's. The code is our DFT code, but for the channel's lattice and spin–orbit shift and the glass's ε∞, which are VASP's.", "check_against_measurements": {"summary": "This method failed its check, against internal photoemission from one group on 12 channels and photoemission from seven groups on silicon. Between channels, a change in the insulator's conduction edge over the channel's valence edge was 0.68 eV off (root mean square), where 0.5 was allowed and predicting no change gives 0.70. A change of insulator was 0.69 eV off for electrons, against 0.64, and 0.87 for holes, against 0.92. Without silica, both were about twice as far off as predicting no change. Against internal photoemission, the conduction edges of insulators other than silica lay 0.5 eV too low on silicon, on average, and 0.5 eV too high on germanium. Barriers for holes were 0.7 eV too high on average, and Al₂O₃'s and HfO₂'s on silicon 0.9 to 2.3 eV too high. Nine of the alloy channels weren't compared, SiGe among them. The channel's gap, which the barrier for electrons subtracts, is unchecked, as are the density, the permittivity and the bonds.", "properties": {}}, "caveats": ["The potential feels no long-range field, and it sets where the ions near the interface end up, and so the interface's dipole. Melting eight pairs again in r²SCAN moved their mean barriers by up to 0.7 eV, and the standard errors leave that out.", "A stack has a gap if r²SCAN gives it over 0.3 eV at its one k-point. The others are averaged in, and the mean is unsound if they are the majority.", "By our own rule, a cell is partly crystallised if its cations' strongest Bragg peak is over half a perfect crystal's. Glassy ones have 0.15 to 0.4 of it, and some lie between.", "The hybrid's gaps of these glasses can miss those of real films by about 2 eV either way. Silica's is 9.9 eV against a measured 8.9 (Afanas'ev and Stesmans, 2000)."], "against_photoemission": "This very pair wasn't compared. In the check's Y₂O₃ on Si, the insulator's conduction edge over the channel's valence edge is 0.13 eV below the median of 2 series of measurements (whose values span 0.4 eV), and the barrier for holes is 0.14 eV below the median of 2 series of measurements (whose values span 0.8 eV). This design may miss by another amount.", "this_stack": {"electron_barrier_ev": 1.577, "hole_barrier_ev": 3.402, "r2scan_gap_at_one_k_point_ev": 1.295}, "mean_of_all_stacks": {"electron_barrier_ev": 2.044, "hole_barrier_ev": 2.935, "percent_with_a_gap": 80.0}, "partly_crystallised": false, "strongest_bragg_peak_of_the_cations": 0.266, "mean_atom_of_the_channel_faces": {"bonds_to_insulator_anions": 2.0, "bonds_to_insulator_cations": 0.0, "bonds_along_the_face": 0.0, "share_with_under_four_bonds": 0.0}, "largest_force_left_ev_angstrom": 0.034, "quench_ps": 14.1, "structure_from_learned_potential": {"lattice_angstrom": [[10.88, 0.0, 0.0], [0.0, 10.88, 0.0], [0.0, 0.0, 31.197]], "sites_fractional": [["Si", 0.9655, 0.9781, 0.4382], ["Si", 0.2735, 0.2584, 0.4341], ["Si", 0.0267, 0.4993, 0.434], ["Si", 0.2258, 0.7189, 0.4445], ["Si", 0.527, 0.017, 0.4352], ["Si", 0.7188, 0.2402, 0.4373], ["Si", 0.4714, 0.4758, 0.4328], ["Si", 0.7558, 0.7703, 0.4377], ["Si", 0.133, 0.3671, 0.3895], ["Si", 0.3809, 0.1193, 0.3917], ["Si", 0.1201, 0.8684, 0.3992], ["Si", 0.3667, 0.6271, 0.3944], ["Si", 0.6171, 0.3733, 0.3902], ["Si", 0.8699, 0.1298, 0.3953], ["Si", 0.6262, 0.8746, 0.3908], ["Si", 0.8723, 0.6189, 0.3971], ["Si", 0.9974, 0.2468, 0.3493], ["Si", 0.2454, 0.9936, 0.3518], ["Si", 0.998, 0.7472, 0.3516], ["Si", 0.2516, 0.5009, 0.3479], ["Si", 0.4973, 0.2467, 0.3469], ["Si", 0.7511, 0.0032, 0.3487], ["Si", 0.4966, 0.7484, 0.3499], ["Si", 0.7495, 0.4998, 0.3499], ["Si", 0.125, 0.125, 0.3051], ["Si", 0.375, 0.375, 0.3051], ["Si", 0.125, 0.625, 0.3051], ["Si", 0.375, 0.875, 0.3051], ["Si", 0.625, 0.125, 0.3051], ["Si", 0.875, 0.375, 0.3051], ["Si", 0.625, 0.625, 0.3051], ["Si", 0.875, 0.875, 0.3051], ["Si", 0.0, 0.0, 0.2616], ["Si", 0.25, 0.25, 0.2616], ["Si", 0.0, 0.5, 0.2616], ["Si", 0.25, 0.75, 0.2616], ["Si", 0.5, 0.0, 0.2616], ["Si", 0.75, 0.25, 0.2616], ["Si", 0.5, 0.5, 0.2616], ["Si", 0.75, 0.75, 0.2616], ["Si", 0.125, 0.375, 0.218], ["Si", 0.375, 0.125, 0.218], ["Si", 0.125, 0.875, 0.218], ["Si", 0.375, 0.625, 0.218], ["Si", 0.625, 0.375, 0.218], ["Si", 0.875, 0.125, 0.218], ["Si", 0.625, 0.875, 0.218], ["Si", 0.875, 0.625, 0.218], ["Si", 0.0, 0.25, 0.1744], ["Si", 0.25, 0.0, 0.1744], ["Si", 0.0, 0.75, 0.1744], ["Si", 0.25, 0.5, 0.1744], ["Si", 0.5, 0.25, 0.1744], ["Si", 0.75, 0.0, 0.1744], ["Si", 0.5, 0.75, 0.1744], ["Si", 0.75, 0.5, 0.1744], ["Si", 0.125, 0.125, 0.1308], ["Si", 0.375, 0.375, 0.1308], ["Si", 0.125, 0.625, 0.1308], ["Si", 0.375, 0.875, 0.1308], ["Si", 0.625, 0.125, 0.1308], ["Si", 0.875, 0.375, 0.1308], ["Si", 0.625, 0.625, 0.1308], ["Si", 0.875, 0.875, 0.1308], ["Si", 1.0, 0.0018, 0.0863], ["Si", 0.2515, 0.249, 0.085], ["Si", 0.0005, 0.5015, 0.0849], ["Si", 0.2477, 0.7538, 0.0842], ["Si", 0.5003, 0.0018, 0.0835], ["Si", 0.7519, 0.2495, 0.0859], ["Si", 0.4936, 0.5068, 0.0891], ["Si", 0.7507, 0.7537, 0.0864], ["Si", 0.1297, 0.3788, 0.0408], ["Si", 0.3755, 0.1271, 0.0369], ["Si", 0.1185, 0.8786, 0.0391], ["Si", 0.3781, 0.6291, 0.0413], ["Si", 0.6196, 0.3835, 0.0478], ["Si", 0.8836, 0.1299, 0.0405], ["Si", 0.6363, 0.8831, 0.0399], ["Si", 0.8761, 0.6318, 0.0414], ["Si", 0.022, 0.2432, 0.9941], ["Si", 0.2207, 0.0238, 0.9937], ["Si", 0.975, 0.7715, 0.9926], ["Si", 0.2688, 0.4893, 0.9961], ["Si", 0.4861, 0.2881, 0.9995], ["Si", 0.7805, 0.9934, 0.9933], ["Si", 0.5277, 0.7357, 0.9997], ["Si", 0.7264, 0.5213, 0.0038], ["O", 0.6425, 0.3947, 0.8802], ["O", 0.843, 0.0357, 0.6363], ["O", 0.0438, 0.9767, 0.7199], ["Y", 0.1787, 0.3811, 0.6161], ["Y", 0.516, 0.5809, 0.6168], ["Al", 0.5775, 0.9238, 0.709], ["Y", 0.7547, 0.2641, 0.9293], ["O", 0.2856, 0.7581, 0.4898], ["O", 0.6167, 0.8061, 0.7447], ["O", 0.5904, 0.7605, 0.5902], ["Y", 0.4428, 0.3868, 0.9043], ["Al", 0.3078, 0.7933, 0.8134], ["O", 0.7974, 0.2686, 0.7171], ["Al", 0.5687, 0.8889, 0.7919], ["O", 0.8245, 0.8935, 0.5542], ["O", 0.2904, 0.8248, 0.8677], ["O", 0.2495, 0.9023, 0.7774], ["Y", 0.2194, 0.7863, 0.5639], ["Al", 0.45, 0.2556, 0.6282], ["O", 0.7644, 0.2861, 0.6172], ["O", 0.105, 0.711, 0.7179], ["O", 0.0418, 0.8389, 0.5397], ["O", 0.8232, 0.2204, 0.8631], ["O", 0.8758, 0.881, 0.979], ["O", 0.4139, 0.9328, 0.701], ["Y", 0.7662, 0.1234, 0.7751], ["O", 0.4137, 0.692, 0.6599], ["O", 0.4909, 0.5895, 0.8826], ["O", 0.9637, 0.3011, 0.9505], ["O", 0.3772, 0.3862, 0.9802], ["O", 0.6128, 0.9303, 0.6549], ["O", 0.6834, 0.9697, 0.8165], ["Y", 0.8131, 0.4807, 0.6177], ["O", 0.7394, 0.316, 0.4818], ["Al", 0.9847, 0.8278, 0.7239], ["Y", 0.0475, 0.2343, 0.5136], ["O", 0.188, 0.3256, 0.8941], ["O", 0.6933, 0.764, 0.8773], ["Y", 0.0462, 0.667, 0.6493], ["Y", 0.0644, 0.5239, 0.5325], ["O", 0.8654, 0.5175, 0.8741], ["O", 0.0786, 0.0917, 0.5647], ["Y", 0.1124, 0.0558, 0.7851], ["Y", 0.8383, 0.8471, 0.8358], ["O", 0.0255, 0.7205, 0.9468], ["Y", 0.3029, 0.6241, 0.7144], ["O", 0.0271, 0.7797, 0.8448], ["O", 0.8632, 0.8708, 0.4499], ["O", 0.6562, 0.5349, 0.7799], ["Y", 0.2375, 0.1387, 0.8994], ["Y", 0.4012, 0.4277, 0.5311], ["Al", 0.3482, 0.9959, 0.7468], ["O", 0.0128, 0.2364, 0.8069], ["O", 0.551, 0.151, 0.6041], ["O", 0.1244, 0.6032, 0.4564], ["O", 0.4715, 0.7961, 0.9576], ["Y", 0.702, 0.5801, 0.9066], ["O", 0.4283, 0.4718, 0.7384], ["O", 0.4741, 0.9653, 0.4806], ["O", 0.6716, 0.4636, 0.5601], ["Y", 0.7657, 0.6524, 0.7337], ["Y", 0.6868, 0.1413, 0.6625], ["O", 0.2977, 0.2089, 0.6391], ["O", 0.3952, 0.3817, 0.8308], ["Y", 0.4885, 0.7869, 0.8907], ["O", 0.5638, 0.2782, 0.9556], ["O", 0.3847, 0.9115, 0.5601], ["O", 0.7746, 0.458, 0.9599], ["Y", 0.5045, 0.7745, 0.524], ["O", 0.4042, 0.6269, 0.5561], ["Y", 0.165, 0.0534, 0.667], ["O", 0.5266, 0.5199, 0.4789], ["Y", 0.7309, 0.5191, 0.4974], ["Y", 0.7718, 0.8518, 0.6232], ["Y", 0.1179, 0.8494, 0.9012], ["O", 0.7459, 0.072, 0.9517], ["O", 0.0683, 0.2388, 0.6613], ["O", 0.1436, 0.6093, 0.5892], ["O", 0.8593, 0.1443, 0.5424], ["O", 0.2624, 0.1512, 0.8226], ["O", 0.0007, 0.0395, 0.484], ["Y", 0.6753, 0.2419, 0.5528], ["Y", 0.0542, 0.6339, 0.7953], ["O", 0.6366, 0.2723, 0.7892], ["Y", 0.4698, 0.5544, 0.8086], ["O", 0.2453, 0.9696, 0.9457], ["O", 0.2116, 0.8778, 0.6296], ["O", 0.8839, 0.7749, 0.6823], ["O", 0.4722, 0.0172, 0.7805], ["Y", 0.6215, 0.3884, 0.7272], ["O", 0.364, 0.3752, 0.4498], ["O", 0.4303, 0.1863, 0.8897], ["O", 0.1307, 0.1431, 0.9784], ["O", 0.104, 0.5151, 0.8457], ["O", 0.9862, 0.3757, 0.5734], ["O", 0.6766, 0.7225, 0.4789], ["O", 0.6658, 0.0479, 0.7245], ["O", 0.2106, 0.5355, 0.952], ["O", 0.2793, 0.6502, 0.7883], ["Y", 0.188, 0.3509, 0.8217], ["O", 0.9897, 0.4117, 0.475], ["O", 0.2402, 0.4795, 0.6714], ["O", 0.629, 0.1227, 0.4477], ["O", 0.6291, 0.6268, 0.9814], ["O", 0.8967, 0.7757, 0.7691], ["O", 0.9192, 0.0224, 0.8098], ["O", 0.684, 0.5373, 0.6723], ["Al", 0.9535, 0.1389, 0.8495], ["O", 0.5131, 0.2765, 0.6809], ["Y", 0.3085, 0.3209, 0.7106], ["Y", 0.4315, 0.8726, 0.6303], ["Al", 0.9533, 0.9948, 0.5388], ["Y", 0.9806, 0.3694, 0.7182], ["O", 0.2278, 0.1844, 0.477], ["Y", 0.4682, 0.1887, 0.8241], ["Y", 0.0538, 0.4761, 0.9116], ["O", 0.8867, 0.683, 0.6004], ["O", 0.0626, 0.0471, 0.877], ["O", 0.1613, 0.3879, 0.7511], ["O", 0.8934, 0.6238, 0.5166], ["O", 0.473, 0.779, 0.8153], ["O", 0.9035, 0.5117, 0.7624], ["O", 0.2562, 0.1184, 0.7288], ["Al", 0.9048, 0.7538, 0.5488], ["Y", 0.3674, 0.0881, 0.524], ["O", 0.4208, 0.3981, 0.602], ["Y", 0.7839, 0.4023, 0.8262], ["Y", 0.9379, 0.1882, 0.6089], ["O", 0.4824, 0.2414, 0.5247], ["O", 0.9719, 0.4883, 0.6608], ["O", 0.2079, 0.3754, 0.5395]]}, "structure_after_r2scan": {"lattice_angstrom": [[10.88, 0.0, 0.0], [0.0, 10.88, 0.0], [0.0, 0.0, 31.197]], "sites_fractional": [["Si", 0.9663, 0.9732, 0.4385], ["Si", 0.2755, 0.2579, 0.4346], ["Si", 0.0278, 0.4975, 0.4345], ["Si", 0.2265, 0.7158, 0.4449], ["Si", 0.5303, 0.014, 0.4352], ["Si", 0.72, 0.2349, 0.4378], ["Si", 0.473, 0.4739, 0.4334], ["Si", 0.7584, 0.7677, 0.4384], ["Si", 0.1338, 0.366, 0.39], ["Si", 0.3827, 0.1182, 0.3924], ["Si", 0.1213, 0.8661, 0.3998], ["Si", 0.3679, 0.6249, 0.3949], ["Si", 0.6186, 0.3701, 0.3911], ["Si", 0.8715, 0.1267, 0.3959], ["Si", 0.6288, 0.8719, 0.391], ["Si", 0.8735, 0.6168, 0.3977], ["Si", 0.9974, 0.2461, 0.3494], ["Si", 0.2459, 0.9934, 0.3518], ["Si", 0.9985, 0.7466, 0.3516], ["Si", 0.2518, 0.5001, 0.3479], ["Si", 0.4973, 0.2463, 0.347], ["Si", 0.7512, 0.0026, 0.3487], ["Si", 0.4968, 0.7477, 0.3498], ["Si", 0.7493, 0.4988, 0.3501], ["Si", 0.125, 0.125, 0.3051], ["Si", 0.375, 0.375, 0.3051], ["Si", 0.125, 0.625, 0.3051], ["Si", 0.375, 0.875, 0.3051], ["Si", 0.625, 0.125, 0.3051], ["Si", 0.875, 0.375, 0.3051], ["Si", 0.625, 0.625, 0.3051], ["Si", 0.875, 0.875, 0.3051], ["Si", 0.0, 0.0, 0.2616], ["Si", 0.25, 0.25, 0.2616], ["Si", 0.0, 0.5, 0.2616], ["Si", 0.25, 0.75, 0.2616], ["Si", 0.5, 0.0, 0.2616], ["Si", 0.75, 0.25, 0.2616], ["Si", 0.5, 0.5, 0.2616], ["Si", 0.75, 0.75, 0.2616], ["Si", 0.125, 0.375, 0.218], ["Si", 0.375, 0.125, 0.218], ["Si", 0.125, 0.875, 0.218], ["Si", 0.375, 0.625, 0.218], ["Si", 0.625, 0.375, 0.218], ["Si", 0.875, 0.125, 0.218], ["Si", 0.625, 0.875, 0.218], ["Si", 0.875, 0.625, 0.218], ["Si", 0.0, 0.25, 0.1744], ["Si", 0.25, 0.0, 0.1744], ["Si", 0.0, 0.75, 0.1744], ["Si", 0.25, 0.5, 0.1744], ["Si", 0.5, 0.25, 0.1744], ["Si", 0.75, 0.0, 0.1744], ["Si", 0.5, 0.75, 0.1744], ["Si", 0.75, 0.5, 0.1744], ["Si", 0.125, 0.125, 0.1308], ["Si", 0.375, 0.375, 0.1308], ["Si", 0.125, 0.625, 0.1308], ["Si", 0.375, 0.875, 0.1308], ["Si", 0.625, 0.125, 0.1308], ["Si", 0.875, 0.375, 0.1308], ["Si", 0.625, 0.625, 0.1308], ["Si", 0.875, 0.875, 0.1308], ["Si", 0.0, 0.002, 0.0871], ["Si", 0.2514, 0.2481, 0.0854], ["Si", 0.0002, 0.5012, 0.0857], ["Si", 0.2484, 0.7527, 0.085], ["Si", 0.4993, 0.0017, 0.0843], ["Si", 0.751, 0.25, 0.087], ["Si", 0.4928, 0.5068, 0.0892], ["Si", 0.7499, 0.7534, 0.0868], ["Si", 0.1267, 0.3766, 0.0421], ["Si", 0.3759, 0.1263, 0.0373], ["Si", 0.1198, 0.8777, 0.0409], ["Si", 0.3755, 0.6277, 0.0413], ["Si", 0.6191, 0.3816, 0.0489], ["Si", 0.8809, 0.1305, 0.0425], ["Si", 0.6319, 0.8813, 0.0412], ["Si", 0.8764, 0.6306, 0.0423], ["Si", 0.0206, 0.2387, 0.9964], ["Si", 0.2205, 0.0213, 0.9956], ["Si", 0.974, 0.7757, 0.9958], ["Si", 0.2648, 0.4857, 0.9978], ["Si", 0.485, 0.2888, 0.0005], ["Si", 0.7758, 0.9938, 0.9974], ["Si", 0.527, 0.7325, 0.0005], ["Si", 0.7262, 0.5187, 0.0055], ["O", 0.6444, 0.3852, 0.8795], ["O", 0.8505, 0.0301, 0.6374], ["O", 0.0464, 0.9688, 0.7209], ["Y", 0.186, 0.3751, 0.6148], ["Y", 0.5177, 0.5748, 0.6153], ["Al", 0.5815, 0.9148, 0.7084], ["Y", 0.7534, 0.2584, 0.9298], ["O", 0.2865, 0.7538, 0.4906], ["O", 0.6209, 0.7964, 0.744], ["O", 0.5922, 0.7532, 0.5897], ["Y", 0.4393, 0.3763, 0.9035], ["Al", 0.3121, 0.7853, 0.8135], ["O", 0.802, 0.2592, 0.7181], ["Al", 0.5727, 0.8778, 0.7914], ["O", 0.8295, 0.8899, 0.555], ["O", 0.2962, 0.8197, 0.8679], ["O", 0.2536, 0.8929, 0.7772], ["Y", 0.2221, 0.7813, 0.5644], ["Al", 0.4533, 0.2476, 0.6285], ["O", 0.7684, 0.2806, 0.6174], ["O", 0.1078, 0.7027, 0.7181], ["O", 0.0449, 0.8326, 0.5401], ["O", 0.8285, 0.2111, 0.8646], ["O", 0.872, 0.8827, 0.9839], ["O", 0.4184, 0.9243, 0.7005], ["Y", 0.7702, 0.1119, 0.7743], ["O", 0.4148, 0.6854, 0.6587], ["O", 0.4907, 0.5783, 0.8828], ["O", 0.9646, 0.2932, 0.9516], ["O", 0.3747, 0.3853, 0.982], ["O", 0.6177, 0.9228, 0.6546], ["O", 0.6883, 0.9571, 0.8162], ["Y", 0.815, 0.4755, 0.6165], ["O", 0.7424, 0.3106, 0.4825], ["Al", 0.9882, 0.8194, 0.724], ["Y", 0.047, 0.2304, 0.5127], ["O", 0.2084, 0.3179, 0.8955], ["O", 0.6972, 0.7499, 0.8768], ["Y", 0.0479, 0.6583, 0.6496], ["Y", 0.0685, 0.5203, 0.5325], ["O", 0.8683, 0.5014, 0.8764], ["O", 0.0818, 0.0874, 0.5647], ["Y", 0.1161, 0.0465, 0.7848], ["Y", 0.8428, 0.8349, 0.8356], ["O", 0.0249, 0.7293, 0.9498], ["Y", 0.3065, 0.6188, 0.7136], ["O", 0.0313, 0.7666, 0.8462], ["O", 0.8642, 0.8679, 0.4529], ["O", 0.6601, 0.5247, 0.7799], ["Y", 0.2461, 0.126, 0.8978], ["Y", 0.4043, 0.4191, 0.5306], ["Al", 0.3521, 0.9866, 0.7462], ["O", 0.021, 0.225, 0.8094], ["O", 0.557, 0.1445, 0.6055], ["O", 0.1251, 0.6007, 0.4579], ["O", 0.4733, 0.7895, 0.9573], ["Y", 0.7037, 0.5675, 0.9067], ["O", 0.4302, 0.4651, 0.7382], ["O", 0.4758, 0.9575, 0.48], ["O", 0.672, 0.4563, 0.5598], ["Y", 0.771, 0.6412, 0.7328], ["Y", 0.692, 0.1342, 0.6624], ["O", 0.301, 0.2034, 0.6406], ["O", 0.4007, 0.3701, 0.8296], ["Y", 0.4929, 0.7758, 0.8905], ["O", 0.5604, 0.2793, 0.956], ["O", 0.3871, 0.9051, 0.5597], ["O", 0.7726, 0.4519, 0.962], ["Y", 0.5038, 0.7653, 0.5222], ["O", 0.4044, 0.6189, 0.5563], ["Y", 0.1669, 0.048, 0.667], ["O", 0.5277, 0.5193, 0.4798], ["Y", 0.7332, 0.5141, 0.4965], ["Y", 0.777, 0.8469, 0.6231], ["Y", 0.1226, 0.8419, 0.9024], ["O", 0.7388, 0.0721, 0.9559], ["O", 0.0711, 0.2342, 0.6614], ["O", 0.1466, 0.6037, 0.5899], ["O", 0.8623, 0.1398, 0.5427], ["O", 0.2674, 0.1391, 0.8234], ["O", 0.0046, 0.0351, 0.4843], ["Y", 0.6775, 0.2358, 0.5525], ["Y", 0.0589, 0.6227, 0.7955], ["O", 0.6426, 0.2609, 0.7895], ["Y", 0.4734, 0.5448, 0.8079], ["O", 0.2456, 0.9674, 0.9474], ["O", 0.2166, 0.8753, 0.6299], ["O", 0.8866, 0.7682, 0.6828], ["O", 0.4754, 0.0056, 0.7805], ["Y", 0.6255, 0.38, 0.7269], ["O", 0.366, 0.3737, 0.4519], ["O", 0.439, 0.1735, 0.8889], ["O", 0.1284, 0.1383, 0.9822], ["O", 0.1049, 0.4985, 0.8453], ["O", 0.9902, 0.3726, 0.5744], ["O", 0.6797, 0.7195, 0.4799], ["O", 0.6673, 0.0398, 0.7242], ["O", 0.201, 0.5301, 0.9542], ["O", 0.281, 0.641, 0.7892], ["Y", 0.1947, 0.339, 0.8208], ["O", 0.9916, 0.4094, 0.4758], ["O", 0.2375, 0.4743, 0.672], ["O", 0.6312, 0.1181, 0.4507], ["O", 0.6296, 0.6241, 0.9838], ["O", 0.9021, 0.7648, 0.7696], ["O", 0.923, 0.0122, 0.8107], ["O", 0.6869, 0.5279, 0.673], ["Al", 0.957, 0.1277, 0.8504], ["O", 0.5159, 0.2689, 0.6814], ["Y", 0.3105, 0.3139, 0.7096], ["Y", 0.4368, 0.8667, 0.6291], ["Al", 0.9576, 0.9899, 0.5386], ["Y", 0.9839, 0.3616, 0.7173], ["O", 0.2288, 0.1837, 0.4776], ["Y", 0.4742, 0.1782, 0.8234], ["Y", 0.0579, 0.4575, 0.9114], ["O", 0.8902, 0.6787, 0.6007], ["O", 0.0651, 0.0379, 0.879], ["O", 0.1641, 0.3752, 0.7514], ["O", 0.8938, 0.6168, 0.518], ["O", 0.4771, 0.768, 0.8152], ["O", 0.9076, 0.5017, 0.7634], ["O", 0.26, 0.1105, 0.7293], ["Al", 0.9069, 0.749, 0.5487], ["Y", 0.3662, 0.0782, 0.5216], ["O", 0.4208, 0.3901, 0.6026], ["Y", 0.7876, 0.3912, 0.8264], ["Y", 0.9419, 0.184, 0.6083], ["O", 0.4817, 0.2311, 0.5267], ["O", 0.9663, 0.4854, 0.6625], ["O", 0.2106, 0.372, 0.5399]]}, "definitions": "The barrier for holes is the channel's valence edge less the insulator's, and that for electrons is the insulator's conduction edge less the channel's. By our own rule, the glass's valence edge passes over one filled level for every 20 anions, which in oxides usually puts it 0.2 to 0.7 eV under the highest, and with nitrogen can put it further. Its conduction edge passes over up to as many empty levels that are spread over fewer than ten atoms.", "run_times": ["r²SCAN and HSE06 on the channel's crystal in our DFT code (8 atoms): 26 s on 16 vCPUs (Intel Xeon).", "melt, quench and vibrations of the glass with PET-MAD, 6 runs (100 atoms): 1,628 to 1,835 s each on 4 vCPUs (AMD EPYC, Intel Xeon).", "r²SCAN relaxation of the glass in our DFT code, 6 runs (100 atoms): 88 to 340 s each on 16 vCPUs (AMD EPYC, Intel Xeon).", "levels of the glass in our DFT code, once with HSE06 and twice with dielectric-dependent PBE0, 6 runs (100 atoms): 212 to 380 s each on 16 vCPUs (AMD EPYC, Intel Xeon).", "melt and quench of the insulator on the channel with PET-MAD, 10 runs (219 atoms): 498 to 783 s each on 16 vCPUs (Intel Xeon).", "r²SCAN relaxation of the stack in our DFT code, 10 runs (219 atoms): 92 to 165 s each on 16 vCPUs (AMD EPYC, Intel Xeon)."]}